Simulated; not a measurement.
{"formula": "WMoTe3Se", "space_group": "P3m1", "property": "refractive index and optical absorption", "method": {"name": "r²SCAN+rVV10 by independent particles, moved to HSE06's gap, without excitons, local fields, phonons or spin–orbit coupling", "program": "dft", "known_error": "In our test on PbTe, whose gap spin–orbit coupling nearly closes, this method falsely made it a solar cell of 28% efficiency."}, "notes": ["Local fields would lower the index and the absorption most for light polarised perpendicular to its layers. In our tests on four layered semiconductors, that index less the one within the layers was 0.2 to 0.6 too high, so a large birefringence may be half the real one, and a small one many times too small or of the wrong sign. If p, d or f levels of W and Te form a band edge, spin–orbit coupling mixes them, which can brighten a weak or forbidden transition, though not one that parity forbids, and can shrink the spread between polarisations.", "The remaining notes are on the crystal's structure and ground state.", "The ground state's two gaps alone don't show whether spin–orbit coupling has inverted the bands.", "With spin–orbit coupling a gap in r²SCAN+rVV10 is usually too narrow, unless the bands are inverted, so it needn't be nearer the real one than the gap without."], "caution": "Some of these results are doubtful; see the notes after them.", "values": {"refractive_index_at_long_wavelengths": 3.82, "electronic_permittivity": 14.6, "refractive_index_at_589_nm": 4.52, "refractive_index_at_589_nm_by_polarisation": {"across c": 4.88, "along c": 3.86}, "birefringence_at_long_wavelengths": 0.784, "birefringence_at_589_nm": 1.016, "abbe_number": null, "onset_of_direct_absorption_at_1_per_μm_eV": 1.4, "onset_above_band_gap_eV": 0.75, "onset_of_direct_absorption_at_10_per_μm_eV": 1.67, "direct_absorption_at_589_nm_per_μm": 30, "efficiency_of_an_ideal_solar_cell_0.5_μm_thick_by_direct_absorption_percent": 11.4}, "structure": {"cell": {"a": 3.474, "c": 27.92}, "sites": [["W", "1a", 0, 0, 0], ["W", "1b", "1/3", "2/3", 0.2434], ["Mo", "1a", 0, 0, 0.5001], ["Mo", "1b", "1/3", "2/3", 0.7566], ["Te", "1a", 0, 0, 0.1781], ["Te", "1a", 0, 0, 0.3088], ["Te", "1a", 0, 0, 0.6914], ["Te", "1a", 0, 0, 0.8217], ["Te", "1b", "1/3", "2/3", 0.4349], ["Te", "1b", "1/3", "2/3", 0.5653], ["Se", "1b", "1/3", "2/3", 0.0576], ["Se", "1b", "1/3", "2/3", 0.9424]], "relaxed_in": "r²SCAN+rVV10", "starting_structure": "a calculated one from the Alexandria database"}, "ground_state": {"method": "r²SCAN+rVV10", "program": "dft", "energy_above_hull_meV_per_atom": 34, "magnetic_order": "none"}, "notes_on_the_results": {"notes": ["Spin–orbit coupling takes much of HSE06's gap, so this spectrum, which lacks it, may be far from the real one.", "Every transition is moved up by 0.24 eV, which makes the least direct gap 0.65 eV, as in HSE06. That is also its band gap.", "The transition across r²SCAN+rVV10's least direct gap, at K, is forbidden or nearly so: its Kane energy 2|p|²/m is under 0.01 eV. The first transition at that point whose mean Kane energy is 1 eV or more lies 0.76 eV higher.", "Direct absorption that is under 1 per μm, but can still matter in a thick piece, begins at the least direct gap of 0.65 eV.", "Some polarisation reaches 1 per μm at 1.39 eV, and at 1.67 eV all of them do, a spread of 0.27 eV. By axis, it is first reached at 1.39 eV across c and 1.67 eV along c.", "Up to 8 eV, the mean ε₂, smoothed by 0.1 eV, has peaks of 12 at 2.2 eV, 15 at 3.1 eV and 16 at 4.6 eV.", "Light of 589 nm lies above the direct gap, so the index there is the real part of a complex one, which we haven't tested and which can change fast with the wavelength. The mean index doesn't rise from 656 nm to 486, where it is 4.61 and 4.25, so it has no Abbe number.", "Sunlight (AM1.5G) offers 61.1 mA/cm² above the band gap of 0.65 eV, of which a film 500 nm thick on a mirror, with no reflection at its front, absorbs 33.9. With only the radiative loss of a perfect absorber with that gap, a film's efficiency would be 11.4%.", "Spin–orbit coupling, which is left out, narrows the least direct gap by 0.33 eV, and may move the onsets by as much. A solar cell's efficiency could be far from this one.", "Spin–orbit coupling may invert these bands, which would make this spectrum's edge false.", "The onsets share the error of HSE06's gap. In our tests on 27 semiconductors to which it gave under 1 eV, HSE06 missed the measured gap by 0.2 eV on average.", "The remaining notes are on the crystal's structure and ground state.", "In r²SCAN+rVV10, a gap as narrow as this crystal's is often half the real one, or less."]}, "run_times": {"this_property": ["HSE06 single point with band energies (12 atoms, 64 k-points, bands at 5 k-points): 78 s on 16 vCPUs (AMD EPYC).", "HSE06 single point (12 atoms, 64 k-points): 43 s on 16 vCPUs (AMD EPYC).", "r²SCAN+rVV10 single point with independent-particle optics (12 atoms, 144 k-points, 166 bands, k·p interpolation between the k-points): 89 s on 4 vCPUs (AMD EPYC).", "r²SCAN+rVV10 single point with independent-particle optics (12 atoms, 144 k-points, 1 k-point for the optics, 36 empty bands): 58 s on 4 vCPUs (AMD EPYC).", "Together these used 42 vCPU-minutes."]}}